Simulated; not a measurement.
{"formula": "Al3TiN4", "space_group": "Pm-3m", "property": "electron–phonon coupling and superconductivity", "method": {"name": "An attempt at harmonic phonons and their coupling to the electrons by linear response in r²SCAN, without spin–orbit coupling, and then at the isotropic Eliashberg equations, with an assumed μ* of 0.13, the conventional value (arXiv:cond-mat/9604124), which we take at the phonons' root mean square energy", "program": "dft", "known_error": "In our tests on 39 superconductors it gave 0.3 to 5.5 times the measured transition temperature, and typically 1.3 times, on 20 its λ was typically 1.5 times the value inferred from experiment, and a few metals that hardly superconduct, or don't, got transitions of up to 12 K."}, "notes": ["The DFT code relaxed the crystal again in r²SCAN, where its volume is the same. Linear response gave its harmonic phonons and their coupling to the electrons, on a mesh that stands for a supercell 12 Å wide. The electrons' smearing of 0.4 eV, with which the phonons were calculated, can hide a weak charge-density wave."], "caution": "Some of these results are doubtful; see the notes after them.", "values": {"electron_phonon_coupling_lambda": null, "superconducting_temperature_K": null}, "structure": {"cell": {"a": 4.109}, "sites": [["Al", "3c", 0, 0.5, 0.5], ["Ti", "1a", 0, 0, 0], ["N", "1b", 0.5, 0.5, 0.5], ["N", "3d", 0.5, 0, 0]], "relaxed_in": "r²SCAN", "starting_structure": "an ordered model of a disordered alloy, made by putting other elements into a structure from the Materials Project or the Crystallography Open Database and relaxing it with the learned potential PET-OMat"}, "ground_state": {"method": "r²SCAN", "program": "dft", "energy_above_hull_meV_per_atom": 293, "magnetic_order": "ferromagnetic", "kind_of_order_is_decided_in_this_method": false}, "notes_on_the_results": {"notes": ["No value is given. The ground state has moments, which a run in PBEsol didn't keep, and this calculation is of the crystal without them.", "The run's numbers follow all the same. They may be far off.", "Coupling: λ = 0.17, with 0.17 states per eV per atom at r²SCAN's Fermi level. The phonons that couple have a logarithmic mean of 50.6 meV and a root mean square of 58.6 meV, so λ⟨ω²⟩ = 578 meV². That product goes inversely as the mass of the atoms that move, so it weighs light atoms most, and compares the strength of scattering only between crystals of like masses. The highest phonon is 96.5 meV.", "Phonons under 53.6 meV give half of λ. By wavevector, the 31% of the zone that couples most strongly gives half. The three lowest of the 24 branches give 23%. By the atoms that move, Al gives 0.05, Ti gives 0.03 and N gives 0.08.", "Transition: the isotropic Eliashberg equations give none down to 0.1 K with an assumed repulsion of μ* = 0.13, or even 0.10.", "The coupling makes the electrons 1 + λ = 1.17 times as heavy, and with that their heat capacity over the temperature is γ = 3.64 mJ/(mol K²) per formula unit. The bands alone give a plasma energy of E = 4.6 eV and a Fermi speed of v = 0.65 × 10⁶ m/s, in the mean over directions. With no isotropic transition, no gap, penetration depth or coherence length is given.", "With an eighth of the points on the mesh for the Fermi surface, λ comes out 5% lower. The full mesh's density of states is within 3% of the converged one. The phonons' own mesh wasn't refined. The phonons were calculated directly at none of the wavevectors that would double the primitive cell, so an instability there could be missed.", "The remaining notes are on the crystal's structure and ground state.", "The magnetic order is undecided, since the lowest states are too close to rank with confidence. DFT often gives a metal weak moments that the real one lacks, so this one's may not be real."]}, "run_times": {"this_property": ["r²SCAN single point, 2 runs (8 atoms): 5 s (128 k-points) and 5 s (1,372 k-points) on 4 vCPUs (AMD EPYC).", "r²SCAN relaxation (8 atoms, 9×9×9 k-mesh, 4 steps): 4 s on 4 vCPUs (AMD EPYC).", "r²SCAN DFPT electron–phonon coupling with its ground state, Boltzmann resistivity and Eliashberg equations (8 atoms, 9×9×9 k-mesh, 3×3×3 q-mesh, 24×24×24 fine k- and q-mesh): 17 min on 16 vCPUs (AMD EPYC).", "Together these used 4.7 vCPU-hours."]}}